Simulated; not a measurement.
{"formula": "Sr4Au2Bi5", "space_group": "P2/m", "property": "plasma frequency and Fermi velocity", "method": {"name": "r²SCAN+rVV10", "program": "The DFT code and BoltzTraP2 26.3.1", "known_error": "In our tests on 28 metals, its plasma frequencies missed the measured ones by 13% in the median and were mostly too high, most of all in the magnets Fe and FeSn, at 1.7 and 2.6 times the measured."}, "notes": ["BoltzTraP2 interpolated the bands from 1200 irreducible k-points. The sums over the Fermi surface are at 300 K, without spin–orbit coupling. The plasma frequency is Drude's, unscreened. All electrons are taken to have one mean free path λ, which isn't calculated. Correlations that make electrons heavier are left out."], "structure": {"cell": {"a": 8.436, "b": 3.894, "c": 10.41, "beta": 89.62}, "sites": [["Sr", "2m", 0.2436, 0, 0.5763], ["Sr", "2m", 0.3228, 0, 0.122], ["Au", "2n", 0.4282, 0.5, 0.38], ["Bi", "1b", 0, 0.5, 0], ["Bi", "2n", 0.0873, 0.5, 0.3157], ["Bi", "2n", 0.3361, 0.5, 0.8377]], "relaxed_in": "r²SCAN+rVV10", "starting_structure": "a calculated one from the Alexandria database"}, "values": {"plasma_frequency_eV": 4.37, "rms_fermi_velocity_1e5_m_per_s": 7.53, "resistivity_times_mean_free_path_1e-16_ohm_m2": 21.1, "lowest_plasma_frequency_eV": 2.65, "highest_plasma_frequency_eV": 6.42, "resistivity_times_mean_free_path_along_best_axis_1e-16_ohm_m2": 10.9, "resistivity_times_mean_free_path_along_worst_axis_1e-16_ohm_m2": 44.8}, "ground_state": {"method": "r²SCAN+rVV10", "program": "dft", "energy_above_hull_meV_per_atom": 128, "magnetic_order": "none"}, "notes_on_the_results": {"notes": ["The plasma frequency is 6.42 eV along b, 3.02 at 18° from the normal to the bc plane and 2.65 at 18° from c, with a root mean square of 4.37. On their own k-mesh, these sums have 0.40 states per eV and atom at the Fermi level.", "The resistivity times λ is 10.9 × 10⁻¹⁶ Ω m² along b, 35.6 at 19° from [10−1] and 44.8 at 7° from [101], with a harmonic mean of 21.1."]}, "run_times": {"this_property": ["r²SCAN+rVV10 single point with band energies, 7 runs (11 atoms, 120 k-points): from 17 s (bands at 176 k-points) to 55 s (bands at 1,200 k-points) on 16 vCPUs (Intel Xeon), summing to 3.7 min.", "BoltzTraP2, band interpolation and Boltzmann transport, 4 runs (11 atoms, 8 bands): from 9 s (65 irreducible k-points) to 12 s (1,200 irreducible k-points) on 4 vCPUs (Intel Xeon), summing to 43 s.", "Together these used 62 vCPU-minutes."]}}